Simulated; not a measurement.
{"material": "amorphous B₆₀Al₄₀ oxide", "nominal_atomic_percent": {"Al": 16.0, "B": 24.0, "O": 60.0}, "how_its_cells_were_made": "The learned potential PET-MAD-S 1.6 cooled 6 melts of about 100 atoms (starting temperature 3100 to 3600 K) at 84 to 99 K/ps, with its pressure corrected to DFT's, to 45% of their starting temperature, and then to 300 K in a few ps. VASP, in r²SCAN+rVV10 without spin, then relaxed each glass's atoms and volume at 0 K. Springs kept the hot anions from pairing. So fast a quench leaves more disorder than a real glass has, and the composition may really crystallise or unmix.", "cell": "Number 2 of 6. One cell's values scatter about the glass's.", "atoms_in_the_cell": {"Al": 16, "B": 24, "O": 60}, "structure": {"method": "A learned potential's quench, last relaxed in r²SCAN+rVV10 by our DFT code.", "cubic_cell_side_angstrom": 10.436, "positions_angstrom": {"Al": [[8.81, 9.79, 7.78], [10.29, 6.45, 6.53], [0.57, 7.02, 1.49], [8.52, 4.91, 1.84], [4.88, 10.39, 9.63], [5.98, 6.87, 1.23], [3.86, 7.95, 5.33], [9.35, 7.27, 3.61], [9.87, 1.8, 7.18], [2.55, 2.74, 5.44], [5.96, 8.64, 7.05], [7.16, 5.49, 7.41], [2.17, 0.65, 9.68], [9.2, 4.79, 9.05], [6.08, 3.87, 5.32], [5.0, 7.11, 8.96]], "B": [[0.56, 3.8, 7.08], [8.2, 0.2, 3.3], [1.91, 0.58, 3.67], [8.76, 0.8, 9.96], [2.76, 4.98, 1.68], [5.33, 2.81, 9.57], [4.36, 7.73, 2.69], [1.74, 3.05, 0.5], [5.86, 0.09, 2.07], [0.24, 8.96, 9.6], [0.71, 6.74, 9.3], [10.42, 9.55, 3.14], [3.1, 9.82, 7.18], [2.52, 6.91, 7.6], [6.46, 7.67, 4.18], [4.66, 3.49, 7.46], [3.81, 4.6, 3.77], [0.56, 9.37, 6.37], [8.51, 5.08, 4.65], [9.8, 2.78, 0.73], [6.45, 4.87, 10.32], [7.19, 9.32, 0.44], [3.48, 0.39, 1.75], [7.88, 1.91, 5.1]], "O": [[9.14, 9.8, 2.72], [1.81, 5.92, 1.61], [4.21, 9.28, 6.55], [3.5, 8.09, 3.65], [4.36, 7.78, 1.35], [5.86, 4.13, 7.08], [1.91, 9.52, 6.59], [10.16, 0.01, 6.73], [6.02, 3.53, 0.05], [3.32, 6.93, 8.66], [2.75, 3.84, 0.91], [3.92, 2.94, 6.48], [2.85, 6.92, 6.29], [6.02, 10.09, 0.75], [4.94, 4.8, 4.49], [3.23, 0.06, 8.37], [0.72, 10.36, 3.92], [6.65, 2.34, 4.78], [0.76, 10.15, 9.86], [0.1, 5.68, 9.77], [7.37, 9.54, 6.99], [4.63, 0.44, 2.49], [2.7, 3.94, 4.19], [7.49, 5.02, 5.57], [8.15, 10.04, 10.24], [8.55, 2.31, 6.2], [10.06, 3.47, 8.09], [9.07, 3.91, 0.46], [9.71, 8.63, 8.74], [0.84, 4.96, 6.54], [4.37, 3.45, 8.78], [7.22, 8.03, 0.7], [5.74, 7.28, 3.05], [7.79, 7.79, 4.1], [5.44, 5.96, 10.17], [0.0, 8.19, 5.95], [6.99, 5.37, 1.21], [8.59, 1.04, 4.25], [9.46, 6.39, 2.04], [0.83, 7.81, 10.27], [6.07, 6.89, 7.57], [5.7, 7.95, 5.28], [1.82, 2.3, 9.81], [8.94, 5.91, 7.57], [3.5, 0.22, 0.38], [2.27, 0.5, 2.32], [9.22, 1.57, 0.53], [2.56, 1.21, 4.63], [9.56, 6.01, 4.85], [7.42, 4.97, 9.18], [3.84, 5.17, 2.51], [6.9, 0.06, 2.91], [8.43, 4.39, 3.5], [0.36, 8.22, 2.91], [1.13, 6.95, 7.99], [5.37, 8.87, 8.89], [1.03, 2.59, 6.54], [0.59, 2.95, 1.29], [5.56, 1.49, 9.35], [8.98, 0.99, 8.62]]}}, "density": {"method": "The volume that VASP's r²SCAN+rVV10 gave after the learned potential's quench.", "known_error": "It was 4% from the measured density (root mean square) in 45 oxide glasses and dense films.", "g_per_cm3": 2.41}, "thermal_conductivity": {"method": "Calculated by the harmonic theory of Allen and Feldman, in r²SCAN+rVV10 without spin, by our plane-wave PAW DFT code. That relaxed the cell's atoms again at its volume, to 0.003 eV/Å, and found its force constants by perturbation theory, at 500 eV and Γ. They were interpolated to 4×4×4 wavevectors, with the long-ranged forces of the Born charges. A mode's diffusivity sums its couplings to the others by the heat flux, and we gave that sum's delta function a Gaussian's standard deviation of 1.8 meV, which is four spacings of the lower half of the modes. The modes have Bose–Einstein statistics, and the structure is frozen at every temperature. Anharmonicity, the long free paths of sound waves, any electrons' heat and a film's interfaces are left out.", "known_error": "It usually reads low, and it failed its check on films. For about 55 bulk oxide glasses at room temperature, it gave a median 0.8 of the measured value, and 0.65 to 1.1 for eight in ten. About a quarter of those were measured as diffusivities, which we multiplied by our own heat capacities. For 19 oxide and nitride films the median was 0.8 too, but that range was 0.5 to 1.6, and it predicted the changes between one laboratory's films no better than assuming none. In–Zn and In–Ga–Zn oxides read 0.45 to 0.75, and no oxide of Hf or Zr could be checked. Other temperatures are nearly unchecked, and the cold values can be much lower still, as Si₃N₄'s was at 100 K.", "at_300_k_w_per_m_k": 0.851, "along_x_y_and_z_at_300_k_w_per_m_k": [0.907, 0.777, 0.869], "by_temperature_w_per_m_k": {"100 K": 0.401, "150 K": 0.561, "200 K": 0.683, "250 K": 0.777, "300 K": 0.851, "400 K": 0.959, "500 K": 1.03, "600 K": 1.08}}, "dielectric_response": {"method": "Perturbation theory in r²SCAN+rVV10 by our DFT code, on a shifted 2×2×2 mesh, with the ions' part from the harmonic modes at Γ. One soft mode can dominate that part in a cell.", "known_error": "These weren't themselves checked against measurements. In 356 oxide cells both constants were a median 2% above those of a method in VASP, whose static constant erred by about 25% against measured oxides. That one was 1.6 to 1.8 times too high for five of nine films with much La or Zr, and only 0.4 to 0.6 of the four highest measured constants, those of Nb₂O₅, SrTa₂O₆, LaLuO₃ and a bismuth borate.", "electronic_dielectric_constant": 2.44, "static_dielectric_constant": 5.56, "mean_born_charges_e": {"Al": 2.79, "B": 2.23, "O": -1.64}}, "run_times": ["r²SCAN+rVV10 relaxation, perturbation theory with a field and Allen–Feldman sums in our DFT code (100 atoms): 337 s on 16 vCPUs (AMD EPYC)."]}